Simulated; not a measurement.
{"formula": "ErPdSn", "space_group": "P-62m", "property": "surface energy and work function", "of": {"face": "(1 1 -2 1)", "terminations": ["PdSn, with Er at 0.48 Å beneath it as cut", "2 Pd, with 2 Er at 0.25 Å beneath it as cut"]}, "method": {"name": "r²SCAN on a slab", "program": "our DFT code", "known_error": "In our r²SCAN tests, work functions were 0.2 eV too low on average and up to 0.7 (37 faces of 16 crystals), and five elements' mean surface energies within 21% of measurement; compounds' are untested."}, "notes": ["The surface stress is rough: in our test on one face of a metal, it went from 0.8 to 1.9 N/m with the mesh and the thickness.", "The cut breaks 12.8 Er–Sn (3.18 to 3.31 Å), 10.0 Er–Pd (3.01 to 3.03 Å), 7.1 Pd–Sn (2.77 to 2.80 Å) and 2.8 Sn–Sn (3.34 Å) bonds per nm², for the two new faces together.", "The slab's two sides differ, so its energy and stress are their means, and any pair of numbers is in the order of the terminations.", "The slab is bare and stoichiometric. A learned potential (PET-OMat) chose its cut and starting positions, from which r²SCAN relaxed it, with its middle held. A reconstruction may have been missed, and no other thickness was tried.", "The values leave out spin–orbit coupling.", "The remaining notes are on the crystal's structure and ground state.", "Er is calculated as trivalent, with its 4f electrons held in the core, so their moment and levels are left out. Its PAW file is pslibrary's, regenerated with an added f projector that was set by agreement with VASP.", "The ground state's values with spin–orbit coupling are our DFT code's without it, plus the changes that VASP finds in r²SCAN, since our DFT code can't add it with our PAW files that hold 4f electrons in the core."], "values": {"mean_surface_energy_J_per_m2": 1.11, "work_function_eV": [4.26, 3.67], "mean_tensile_surface_stress_averaged_over_directions_N_per_m": 1.4, "outer_atoms_move_out_from_slab_middle_A": [{"Pd": -0.15, "Sn": -0.03}, {"Pd": -0.27}]}, "structure": {"cell": {"a": 7.45, "c": 3.966}, "sites": [["Er", "3f", 0.4067, 0, 0], ["Pd", "1a", 0, 0, 0], ["Pd", "2d", "1/3", "2/3", 0.5], ["Sn", "3g", 0.7411, 0, 0.5]], "relaxed_in": "r²SCAN", "starting_structure": "a calculated one from the Materials Project", "slab": {"atoms": 36, "thickness_A": 10.9, "surface_cell": {"a": 8.44, "b": 8.44, "gamma": 99.7}}}, "ground_state": {"method": "r²SCAN", "program": "our DFT code", "energy_above_hull_meV_per_atom": 0, "magnetic_order_without_4f_moments": "none"}, "run_times": {"this_property": ["The learned potential PET-OMat, first guess at the structure, which DFT may not use (9 atoms): 10 s on 4 vCPUs (AMD EPYC).", "The learned potential PET-OMat, screening and relaxations of candidate slabs, 3 runs (at most 112 atoms): from 35 s (1 face) to 2.5 min (11 faces) on 16 vCPUs, summing to 3.9 min.", "Our DFT code, r²SCAN relaxation in a fixed cell, 4 runs (cell with vacuum): from 21 s (27 atoms, 25 k-points, 5 steps) to 79 s (36 atoms, 25 k-points, 5 steps) on 16 vCPUs (AMD EPYC), summing to 3.5 min.", "Our DFT code, r²SCAN single point, 5 runs: from 30 s (27 atoms, 64 k-points, cell with vacuum) to 99 s (36 atoms, 49 k-points, cell with vacuum) on 16 vCPUs (AMD EPYC), summing to 5.2 min.", "Our DFT code, r²SCAN single point, 3 runs (9 atoms): from 37 s (1,088 k-points) to 2.3 min (1,232 k-points) on 4 vCPUs (AMD EPYC), summing to 5.1 min.", "Together these used 3.7 vCPU-hours.", "These runs were for 4 cuts of its faces together."]}}